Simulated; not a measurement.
{"formula": "UCu4Al8", "space_group": "I4/mmm", "property": "altermagnetism and spin splitting", "method": {"name": "r²SCAN", "program": "dft", "known_error": "Its classing of a given order agreed with a second analysis for all 137 antiferromagnets in our tests, so it is as sure as the calculated order and structure."}, "notes": ["These values belong to the calculated collinear order, which may well not be the real one, and another order would have others.", "The values leave out spin–orbit coupling.", "The remaining notes are on the crystal's structure and ground state.", "A partly filled 5f shell has several states in r²SCAN, and a calculation can end in one that is up to 0.1 eV per atom above the lowest, with another gap and another ranking of the magnetic orders. In our tests, r²SCAN's volumes for metals with moments on uranium ran from 4% too small to 7% too large.", "The moments on uranium are the spins alone, without the orbital moment, which opposes the spin and is usually as large or larger. The real moments on uranium, and their order, may be quite different, and in many such metals they vanish.", "DFT can miss strong correlation in the 5f bands of uranium, so the real states at the Fermi level may be quite different.", "r²SCAN can give a metal moments that are too large, or that the real one lacks, and can choose the wrong order."], "caution": "The crystal's structure or ground state is in some doubt; see the notes after the results.", "values": {"is_altermagnet": false, "largest_spin_moment_within_a_sphere_μB": 2.47}, "structure": {"cell": {"a": 8.783, "c": 5.081}, "sites": [["U", "2a", 0, 0, 0], ["Cu", "8f", 0.25, 0.25, 0.25], ["Al", "8i", 0.3477, 0, 0], ["Al", "8j", 0.2817, 0.5, 0]], "relaxed_in": "r²SCAN", "starting_structure": "a calculated one from the Materials Project"}, "ground_state": {"method": "r²SCAN", "program": "dft", "energy_above_hull_meV_per_atom": 0, "magnetic_order": "antiferromagnetic"}, "notes_on_the_results": {"notes": ["In the calculated order, spins are parallel out to 5.08 Å, and opposed in half of the U–U pairs at 6.71 Å and in all at 8.78 Å. The real crystal's pattern can be another.", "It isn't an altermagnet, since a translation takes one spin's atoms to the other's, which makes the two spins' bands the same at every k-point. None of the orders that were searched is one.", "The remaining notes are on the crystal's structure and ground state.", "Learned potentials relaxed some other structures of this formula and put them higher, and DFT didn't calculate them, so one may still be lower.", "In its magnetic order, a distortion strains the crystal by up to 0.2%, which is averaged out in the structure that is given."]}}